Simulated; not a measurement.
{"series": "added Br, on bare VN(100)", "what_changes": "the coverage", "about": "These values are gathered from the members' own records, and the series may have further members that aren't given here. A pair of members is compared in the methods that have both. The methods disagree on it if two put it in opposite orders, each by more than any stated margin, and it's otherwise too close to tell if one is within that margin. Signs are counted likewise. A percentage is null where the mean size is within the margin. Agreement between methods doesn't show that they're right.", "quantities": [{"quantity": "the mean energy of 1/2 Br₂(g) → Br(surface), in eV", "methods_and_checks": ["r²SCAN+rVV10, on the lowest structures that a search on learned potentials and DFT's relaxations found. A mean or a change counts from the starting surface. RPBE and rev-vdW-DF2 are single points on the r²SCAN+rVV10 structures and lattice, and of those only rev-vdW-DF2 has dispersion. The cell keeps the untreated lattice, so a modified layer can be strained. Energies have no zero-point, thermal or spin–orbit terms, and none is a barrier. These values haven't been checked against measurements."], "members": [{"member": "1.5 per nm², or 1/8 for each (1×1) cell of the unreconstructed face", "note": "The added atoms lie on the surface, and break none of its back bonds. Its own record lists a doubt.", "r²SCAN+rVV10": -1.97, "RPBE": -1.04, "rev-vdW-DF2": -1.33}, {"member": "3.0 per nm², or 1/4 for each (1×1) cell of the unreconstructed face", "note": "The added atoms lie on the surface, and break none of its back bonds. Its own record lists a doubt.", "r²SCAN+rVV10": -1.83, "RPBE": -1.04, "rev-vdW-DF2": -1.33}, {"member": "6.0 per nm², or 1/2 for each (1×1) cell of the unreconstructed face", "note": "Back bonds broken in the cell: 3. Added atoms that lie beneath a neighbour: 0. Atoms other than H, N, O, S and halogens that lie over 1.2 Å from the starting places that they best match: 1 V (up to 1.6 Å). Its own record lists a doubt.", "r²SCAN+rVV10": -1.72, "RPBE": -0.91, "rev-vdW-DF2": -1.25}, {"member": "9.0 per nm², or 3/4 for each (1×1) cell of the unreconstructed face", "note": "Back bonds broken in the cell: 5. Added atoms that lie beneath a neighbour: 0. Atoms other than H, N, O, S and halogens that lie over 1.2 Å from the starting places that they best match: 1 V (up to 3.0 Å; 1 lifted by over 1.5 Å, and at most 3.0). Its own record lists a doubt.", "r²SCAN+rVV10": -1.48, "RPBE": -0.78, "rev-vdW-DF2": -1.13}, {"member": "11.9 per nm², or 1 for each (1×1) cell of the unreconstructed face", "note": "Back bonds broken in the cell: 14. Added atoms that lie beneath a neighbour: 1. Atoms other than H, N, O, S and halogens that lie over 1.2 Å from the starting places that they best match: 2 V (up to 5.2 Å; 2 lifted by over 1.5 Å, and at most 4.0). New bonds among the surface's own atoms: 4 V–N. Its own record lists a doubt.", "r²SCAN+rVV10": -1.25, "RPBE": -0.64, "rev-vdW-DF2": -0.97}, {"member": "17.9 per nm², or 3/2 for each (1×1) cell of the unreconstructed face", "note": "Back bonds broken in the cell: 21. Added atoms that lie beneath a neighbour: 6. Atoms other than H, N, O, S and halogens that lie over 1.2 Å from the starting places that they best match: 9 V (up to 8.0 Å; 8 lifted by over 1.5 Å, and at most 8.0). With so many moved, another matching of the atoms could give far fewer broken and new bonds. The added atoms have parted a group of 31 of its own atoms from the rest, so which atom came from where is unsure. Its own record lists a doubt.", "r²SCAN+rVV10": -0.93, "RPBE": -0.5, "rev-vdW-DF2": -0.76}], "agreement": {"margin": 0.03, "all methods": {"on_each_member's_sign": {"agree": 6, "disagree": 0}, "on_each_pair's_order": {"agree": 14, "disagree": 0, "too_close_to_tell": 1}}, "RPBE against r²SCAN+rVV10": {"on_each_member's_sign": {"agree": 6, "disagree": 0}, "on_each_pair's_order": {"agree": 14, "disagree": 0, "too_close_to_tell": 1}, "mean_difference": 0.712, "mean_absolute_difference_as_percent_of_the_mean_size": 46.5, "mean_absolute_difference_in_changes_between_members_as_percent_of_their_mean_size": 44.4}, "rev-vdW-DF2 against r²SCAN+rVV10": {"on_each_member's_sign": {"agree": 6, "disagree": 0}, "on_each_pair's_order": {"agree": 14, "disagree": 0, "too_close_to_tell": 1}, "mean_difference": 0.402, "mean_absolute_difference_as_percent_of_the_mean_size": 26.3, "mean_absolute_difference_in_changes_between_members_as_percent_of_their_mean_size": 43.6}}}, {"quantity": "the change of the work function, in eV", "methods_and_checks": [{"for": ["1.5 per nm², or 1/8 for each (1×1) cell of the unreconstructed face", "3.0 per nm², or 1/4 for each (1×1) cell of the unreconstructed face"], "about": "r²SCAN+rVV10, on the lowest structures that a search on learned potentials and DFT's relaxations found. A mean or a change counts from the starting surface. RPBE and rev-vdW-DF2 are single points on the r²SCAN+rVV10 structures and lattice, and of those only rev-vdW-DF2 has dispersion. The cell keeps the untreated lattice, so a modified layer can be strained. Energies have no zero-point, thermal or spin–orbit terms, and none is a barrier. These values haven't been checked against measurements."}, {"for": ["6.0 per nm², or 1/2 for each (1×1) cell of the unreconstructed face", "9.0 per nm², or 3/4 for each (1×1) cell of the unreconstructed face", "11.9 per nm², or 1 for each (1×1) cell of the unreconstructed face", "17.9 per nm², or 3/2 for each (1×1) cell of the unreconstructed face"], "about": "r²SCAN+rVV10, on the lowest structures that a search on learned potentials and DFT's relaxations found. A mean or a change counts from the starting surface. RPBE and rev-vdW-DF2 are single points on the r²SCAN+rVV10 structures and lattice, and of those only rev-vdW-DF2 has dispersion. The cell keeps the untreated lattice, so a modified layer can be strained. Energies have no zero-point, thermal or spin–orbit terms, and none is a barrier. These values haven't been checked against measurements. A rebuilt layer's shift of levels depends on the structure that its search ended in, which all the methods share. In 76 such layers a second search moved it by a mean 22% (0.24 eV) in r²SCAN+rVV10, and by up to 2 eV, with a change of sign. It moved 78 plain overlayers' shifts by a mean 4%, and seven of those by 0.05 to 0.5 eV."}], "members": [{"member": "1.5 per nm², or 1/8 for each (1×1) cell of the unreconstructed face", "note": "Its own record lists a doubt.", "r²SCAN+rVV10": 1.59, "RPBE": 1.31, "rev-vdW-DF2": 1.14}, {"member": "3.0 per nm², or 1/4 for each (1×1) cell of the unreconstructed face", "note": "Its own record lists a doubt.", "r²SCAN+rVV10": 2.55, "RPBE": 2.04, "rev-vdW-DF2": 1.75}, {"member": "6.0 per nm², or 1/2 for each (1×1) cell of the unreconstructed face", "note": "Its own record lists a doubt.", "r²SCAN+rVV10": 2.33, "RPBE": 1.9, "rev-vdW-DF2": 1.61}, {"member": "9.0 per nm², or 3/4 for each (1×1) cell of the unreconstructed face", "note": "Its own record lists a doubt.", "r²SCAN+rVV10": 2.45, "RPBE": 2.01, "rev-vdW-DF2": 1.66}, {"member": "11.9 per nm², or 1 for each (1×1) cell of the unreconstructed face", "note": "Its own record lists a doubt.", "r²SCAN+rVV10": 2.68, "RPBE": 2.2, "rev-vdW-DF2": 1.84}, {"member": "17.9 per nm², or 3/2 for each (1×1) cell of the unreconstructed face", "note": "Its own record lists a doubt.", "r²SCAN+rVV10": 2.45, "RPBE": 2.0, "rev-vdW-DF2": 1.66}], "agreement": {"margin": 0.03, "all methods": {"on_each_member's_sign": {"agree": 6, "disagree": 0}, "on_each_pair's_order": {"agree": 13, "disagree": 0, "too_close_to_tell": 2}}, "RPBE against r²SCAN+rVV10": {"on_each_member's_sign": {"agree": 6, "disagree": 0}, "on_each_pair's_order": {"agree": 13, "disagree": 0, "too_close_to_tell": 2}, "mean_difference": -0.432, "mean_absolute_difference_as_percent_of_the_mean_size": 18.4, "mean_absolute_difference_in_changes_between_members_as_percent_of_their_mean_size": 21.4}, "rev-vdW-DF2 against r²SCAN+rVV10": {"on_each_member's_sign": {"agree": 6, "disagree": 0}, "on_each_pair's_order": {"agree": 14, "disagree": 0, "too_close_to_tell": 1}, "mean_difference": -0.732, "mean_absolute_difference_as_percent_of_the_mean_size": 31.2, "mean_absolute_difference_in_changes_between_members_as_percent_of_their_mean_size": 35.8}}}, {"quantity": "the energy to take off VBr(g), in eV", "methods_and_checks": ["r²SCAN+rVV10. Each value is one local removal from the lowest structure that a search found, with ligands from within 5 Å. What stays behind was only relaxed, so a value is an upper bound, and can jump by several eV between members with the atom that was within reach and how well its hole heals. All the methods share those structures, so their agreement doesn't make such a jump a trend in etching. None has been checked against a measurement. RPBE and rev-vdW-DF2 are single points on the r²SCAN+rVV10 structures and lattice, and of those only rev-vdW-DF2 has dispersion. The cell keeps the untreated lattice, so a modified layer can be strained. Energies have no zero-point, thermal or spin–orbit terms, and none is a barrier."], "members": [{"member": "1.5 per nm², or 1/8 for each (1×1) cell of the unreconstructed face", "note": "Bonds cut: 5 V–N. It had 1 of its 1 ligand already. With the rest in its lowest known form it would be 6.56 eV in r²SCAN+rVV10, by a run with a doubt. Its own record lists a doubt.", "r²SCAN+rVV10": 6.83, "RPBE": 5.19, "rev-vdW-DF2": 6.62}, {"member": "3.0 per nm², or 1/4 for each (1×1) cell of the unreconstructed face", "note": "Bonds cut: 5 V–N. It had 1 of its 1 ligand already. Its own record lists a doubt.", "r²SCAN+rVV10": 6.53, "RPBE": 4.91, "rev-vdW-DF2": 6.38}, {"member": "6.0 per nm², or 1/2 for each (1×1) cell of the unreconstructed face", "note": "Bonds cut: 2 V–N and 3 V–Br. It had 1 of its 1 ligand already. Its own record lists a doubt.", "r²SCAN+rVV10": 6.42, "RPBE": 4.65, "rev-vdW-DF2": 6.06}, {"member": "9.0 per nm², or 3/4 for each (1×1) cell of the unreconstructed face", "note": "Bonds cut: 4 V–Br. It had 1 of its 1 ligand already. Its own record lists a doubt.", "r²SCAN+rVV10": 6.1, "RPBE": 4.88, "rev-vdW-DF2": 5.62}, {"member": "17.9 per nm², or 3/2 for each (1×1) cell of the unreconstructed face", "note": "Bonds cut: 4 V–Br. It had 1 of its 1 ligand already. With the rest in its lowest known form it would be 5.55 eV in r²SCAN+rVV10, by a run with a doubt. Its own record lists a doubt.", "r²SCAN+rVV10": 6.06, "RPBE": 5.31, "rev-vdW-DF2": 6.09}], "agreement": {"margin": 0.03, "all methods": {"on_each_member's_sign": {"agree": 5, "disagree": 0}, "on_each_pair's_order": {"agree": 4, "disagree": 5, "too_close_to_tell": 1}}, "RPBE against r²SCAN+rVV10": {"on_each_member's_sign": {"agree": 5, "disagree": 0}, "on_each_pair's_order": {"agree": 4, "disagree": 5, "too_close_to_tell": 1}, "mean_difference": -1.4, "mean_absolute_difference_as_percent_of_the_mean_size": 21.9, "mean_absolute_difference_in_changes_between_members_as_percent_of_their_mean_size": 124.9}, "rev-vdW-DF2 against r²SCAN+rVV10": {"on_each_member's_sign": {"agree": 5, "disagree": 0}, "on_each_pair's_order": {"agree": 8, "disagree": 1, "too_close_to_tell": 1}, "mean_difference": -0.234, "mean_absolute_difference_as_percent_of_the_mean_size": 3.9, "mean_absolute_difference_in_changes_between_members_as_percent_of_their_mean_size": 62.4}}}, {"quantity": "the energy to take off VBr₄(g), in eV", "methods_and_checks": ["r²SCAN+rVV10. Each value is one local removal from the lowest structure that a search found, with ligands from within 5 Å. What stays behind was only relaxed, so a value is an upper bound, and can jump by several eV between members with the atom that was within reach and how well its hole heals. All the methods share those structures, so their agreement doesn't make such a jump a trend in etching. None has been checked against a measurement. RPBE and rev-vdW-DF2 are single points on the r²SCAN+rVV10 structures and lattice, and of those only rev-vdW-DF2 has dispersion. The cell keeps the untreated lattice, so a modified layer can be strained. Energies have no zero-point, thermal or spin–orbit terms, and none is a barrier."], "members": [{"member": "6.0 per nm², or 1/2 for each (1×1) cell of the unreconstructed face", "note": "Bonds cut: 5 V–N and 7 V–Br. It had none of its 4 ligands, and took 4 from other atoms. Its own record lists a doubt.", "r²SCAN+rVV10": 4.25, "RPBE": 1.05, "rev-vdW-DF2": 3.02}, {"member": "9.0 per nm², or 3/4 for each (1×1) cell of the unreconstructed face", "note": "Bonds cut: 5 V–N and 7 V–Br. It had none of its 4 ligands, and took 4 from other atoms. Its own record lists a doubt.", "r²SCAN+rVV10": 2.82, "RPBE": -0.01, "rev-vdW-DF2": 2.18}, {"member": "11.9 per nm², or 1 for each (1×1) cell of the unreconstructed face", "note": "Bonds cut: 2 V–Br and 1 V–N. It had 4 of its 4 ligands already. With the rest in its lowest known form it would be 1.17 eV in r²SCAN+rVV10, by a run with a doubt. Its own record lists a doubt.", "r²SCAN+rVV10": 1.49, "RPBE": -0.99, "rev-vdW-DF2": 0.59}, {"member": "17.9 per nm², or 3/2 for each (1×1) cell of the unreconstructed face", "note": "Bonds cut: 5 V–N and 5 V–Br. It had 1 of its 4 ligands, and took 3 from other atoms. With the rest in its lowest known form it would be 1.95 eV in r²SCAN+rVV10, by a run with a doubt. Its own record lists a doubt.", "r²SCAN+rVV10": 2.27, "RPBE": -0.18, "rev-vdW-DF2": 1.82}], "agreement": {"margin": 0.03, "all methods": {"on_each_member's_sign": {"agree": 1, "disagree": 2, "too_close_to_tell": 1}, "on_each_pair's_order": {"agree": 6, "disagree": 0}}, "RPBE against r²SCAN+rVV10": {"on_each_member's_sign": {"agree": 1, "disagree": 2, "too_close_to_tell": 1}, "on_each_pair's_order": {"agree": 6, "disagree": 0}, "mean_difference": -2.74, "mean_absolute_difference_as_percent_of_the_mean_size": 101.2, "mean_absolute_difference_in_changes_between_members_as_percent_of_their_mean_size": 29.4}, "rev-vdW-DF2 against r²SCAN+rVV10": {"on_each_member's_sign": {"agree": 4, "disagree": 0}, "on_each_pair's_order": {"agree": 6, "disagree": 0}, "mean_difference": -0.805, "mean_absolute_difference_as_percent_of_the_mean_size": 29.7, "mean_absolute_difference_in_changes_between_members_as_percent_of_their_mean_size": 29.4}}}]}